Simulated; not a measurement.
{"material": "amorphous Ga₀.₉Hf₀.₁O₁.₃₃N₀.₁₅ on Ge", "family": "amorphous insulators on silicon, germanium and other cubic channels", "design": {"channel": "Ge", "host": "Ga", "guest": "Hf", "share": 0.1, "nitrogen": 0.1}, "what": "one periodic stack of amorphous Ga₀.₉Hf₀.₁O₁.₃₃N₀.₁₅ and Ge(001), with two interfaces", "formula": "Ga54Hf6Ge88N10O94", "method": "A stack is periodic, with two abrupt interfaces on Ge(001), and has no native oxide, interlayer, hydrogen or fixed charge. The insulator has just enough extra anions to take the electrons of the faces' cut bonds. The insulator was melted and quenched between the faces by the learned potential PET-MAD, with every mass set to 25 u, under restraints that keep the channel whole, its back bonds free of anions, the anions apart and the film unpolarised. Then r²SCAN relaxed it for up to about eight steps at one k-point, with the channel's inner planes held, and lined up the two sides by the potentials at their atoms. The insulator's edges are medians over 6 cells of the glass alone, which PET-MAD quenched and r²SCAN relaxed. They are from PBE0 with 1/ε∞ of exact exchange, in one snapshot of PET-MAD's zero-point and 300 K vibrations. The channel's edges are HSE06's at r²SCAN's lattice, with the valence edge raised as spin–orbit coupling raises r²SCAN's. The code is our DFT code, but for the channel's lattice and spin–orbit shift and the glass's ε∞, which are VASP's.", "check_against_measurements": {"summary": "This method failed its check, against internal photoemission from one group on 12 channels and photoemission from seven groups on silicon. Between channels, a change in the insulator's conduction edge over the channel's valence edge was 0.68 eV off (root mean square), where 0.5 was allowed and predicting no change gives 0.70. A change of insulator was 0.69 eV off for electrons, against 0.64, and 0.87 for holes, against 0.92. Without silica, both were about twice as far off as predicting no change. Against internal photoemission, the conduction edges of insulators other than silica lay 0.5 eV too low on silicon, on average, and 0.5 eV too high on germanium. Barriers for holes were 0.7 eV too high on average, and Al₂O₃'s and HfO₂'s on silicon 0.9 to 2.3 eV too high. Nine of the alloy channels weren't compared, SiGe among them. The channel's gap, which the barrier for electrons subtracts, is unchecked, as are the density, the permittivity and the bonds.", "properties": {}}, "caveats": ["The potential feels no long-range field, and it sets where the ions near the interface end up, and so the interface's dipole. Melting eight pairs again in r²SCAN moved their mean barriers by up to 0.7 eV, and the standard errors leave that out.", "A stack has a gap if r²SCAN gives it over 0.3 eV at its one k-point. The others are averaged in, and the mean is unsound if they are the majority.", "By our own rule, a cell is partly crystallised if its cations' strongest Bragg peak is over half a perfect crystal's. Glassy ones have 0.15 to 0.4 of it, and some lie between.", "The hybrid's gaps of these glasses can miss those of real films by about 2 eV either way. Silica's is 9.9 eV against a measured 8.9 (Afanas'ev and Stesmans, 2000)."], "this_stack": {"electron_barrier_ev": 0.034, "hole_barrier_ev": 3.693, "r2scan_gap_at_one_k_point_ev": 0.625}, "mean_of_all_stacks": {"electron_barrier_ev": 0.589, "hole_barrier_ev": 3.138, "percent_with_a_gap": 100.0}, "partly_crystallised": false, "strongest_bragg_peak_of_the_cations": 0.146, "mean_atom_of_the_channel_faces": {"bonds_to_insulator_anions": 2.062, "bonds_to_insulator_cations": 0.062, "bonds_along_the_face": 0.0, "share_with_under_four_bonds": 0.0}, "largest_force_left_ev_angstrom": 0.127, "quench_ps": 14.4, "structure_from_learned_potential": {"lattice_angstrom": [[11.361, 0.0, 0.0], [0.0, 11.361, 0.0], [0.0, 0.0, 32.833]], "sites_fractional": [["Ge", 0.0322, 0.0122, 0.4371], ["Ge", 0.2246, 0.2329, 0.4274], ["Ge", 0.023, 0.5059, 0.4277], ["Ge", 0.2191, 0.7216, 0.4352], ["Ge", 0.5162, 0.0229, 0.4399], ["Ge", 0.7161, 0.2317, 0.4345], ["Ge", 0.5308, 0.5179, 0.4335], ["Ge", 0.7462, 0.7222, 0.4374], ["Ge", 0.1263, 0.3722, 0.3833], ["Ge", 0.3762, 0.119, 0.3908], ["Ge", 0.126, 0.8701, 0.3899], ["Ge", 0.3771, 0.625, 0.3939], ["Ge", 0.6276, 0.3771, 0.3877], ["Ge", 0.8734, 0.1184, 0.3956], ["Ge", 0.6333, 0.8789, 0.3966], ["Ge", 0.8775, 0.6213, 0.3891], ["Ge", 0.9914, 0.245, 0.3471], ["Ge", 0.2515, 0.9966, 0.3469], ["Ge", 0.9977, 0.751, 0.3465], ["Ge", 0.2569, 0.5027, 0.3463], ["Ge", 0.4974, 0.2488, 0.3471], ["Ge", 0.7521, 0.9977, 0.3489], ["Ge", 0.5021, 0.7555, 0.3505], ["Ge", 0.7537, 0.5, 0.3455], ["Ge", 0.125, 0.125, 0.3028], ["Ge", 0.375, 0.375, 0.3028], ["Ge", 0.125, 0.625, 0.3028], ["Ge", 0.375, 0.875, 0.3028], ["Ge", 0.625, 0.125, 0.3028], ["Ge", 0.875, 0.375, 0.3028], ["Ge", 0.625, 0.625, 0.3028], ["Ge", 0.875, 0.875, 0.3028], ["Ge", 0.0, 0.0, 0.2595], ["Ge", 0.25, 0.25, 0.2595], ["Ge", 0.0, 0.5, 0.2595], ["Ge", 0.25, 0.75, 0.2595], ["Ge", 0.5, 0.0, 0.2595], ["Ge", 0.75, 0.25, 0.2595], ["Ge", 0.5, 0.5, 0.2595], ["Ge", 0.75, 0.75, 0.2595], ["Ge", 0.125, 0.375, 0.2163], ["Ge", 0.375, 0.125, 0.2163], ["Ge", 0.125, 0.875, 0.2163], ["Ge", 0.375, 0.625, 0.2163], ["Ge", 0.625, 0.375, 0.2163], ["Ge", 0.875, 0.125, 0.2163], ["Ge", 0.625, 0.875, 0.2163], ["Ge", 0.875, 0.625, 0.2163], ["Ge", 0.0, 0.25, 0.173], ["Ge", 0.25, 0.0, 0.173], ["Ge", 0.0, 0.75, 0.173], ["Ge", 0.25, 0.5, 0.173], ["Ge", 0.5, 0.25, 0.173], ["Ge", 0.75, 0.0, 0.173], ["Ge", 0.5, 0.75, 0.173], ["Ge", 0.75, 0.5, 0.173], ["Ge", 0.125, 0.125, 0.1298], ["Ge", 0.375, 0.375, 0.1298], ["Ge", 0.125, 0.625, 0.1298], ["Ge", 0.375, 0.875, 0.1298], ["Ge", 0.625, 0.125, 0.1298], ["Ge", 0.875, 0.375, 0.1298], ["Ge", 0.625, 0.625, 0.1298], ["Ge", 0.875, 0.875, 0.1298], ["Ge", 0.0008, 0.9977, 0.0841], ["Ge", 0.2541, 0.2504, 0.0852], ["Ge", 0.0139, 0.4893, 0.0865], ["Ge", 0.2503, 0.7498, 0.0857], ["Ge", 0.5035, 0.9959, 0.0874], ["Ge", 0.7565, 0.2495, 0.0856], ["Ge", 0.5066, 0.4958, 0.0845], ["Ge", 0.7592, 0.7452, 0.085], ["Ge", 0.1425, 0.3783, 0.0382], ["Ge", 0.3813, 0.1223, 0.0452], ["Ge", 0.1322, 0.8778, 0.0406], ["Ge", 0.3745, 0.6198, 0.0436], ["Ge", 0.6459, 0.3799, 0.0409], ["Ge", 0.8811, 0.1287, 0.0403], ["Ge", 0.6363, 0.88, 0.0444], ["Ge", 0.9012, 0.6212, 0.0455], ["Ge", 0.0331, 0.2313, 0.9978], ["Ge", 0.2569, 0.0073, 0.9979], ["Ge", 0.0314, 0.7287, 0.9987], ["Ge", 0.247, 0.5248, 0.9902], ["Ge", 0.5233, 0.2353, 0.0065], ["Ge", 0.7276, 0.0298, 0.9986], ["Ge", 0.4854, 0.7711, 0.0083], ["Ge", 0.7823, 0.5117, 0.998], ["O", 0.1656, 0.6178, 0.6179], ["Ga", 0.1267, 0.4855, 0.6492], ["O", 0.4534, 0.5315, 0.6843], ["O", 0.6909, 0.6385, 0.9936], ["Ga", 0.5152, 0.5681, 0.8157], ["O", 0.4981, 0.7402, 0.9545], ["Ga", 0.4844, 0.1273, 0.6376], ["N", 0.1426, 0.6933, 0.7905], ["O", 0.9691, 0.4087, 0.4638], ["Hf", 0.8818, 0.8827, 0.9162], ["O", 0.7957, 0.7637, 0.5687], ["O", 0.7838, 0.3208, 0.8951], ["Ga", 0.636, 0.6599, 0.9424], ["Ga", 0.9393, 0.4392, 0.5871], ["O", 0.9579, 0.8025, 0.8607], ["O", 0.0052, 0.7881, 0.7211], ["O", 0.2047, 0.1836, 0.8856], ["O", 0.2941, 0.6123, 0.5393], ["Ga", 0.0381, 0.6844, 0.837], ["Ga", 0.1301, 0.3055, 0.7457], ["O", 0.0874, 0.0527, 0.6566], ["Ga", 0.6541, 0.3131, 0.6682], ["Ga", 0.6604, 0.4236, 0.8925], ["Ga", 0.2929, 0.0811, 0.5614], ["Ga", 0.7992, 0.281, 0.7482], ["Ga", 0.3654, 0.3346, 0.7878], ["Ga", 0.7158, 0.0658, 0.8085], ["Ga", 0.8994, 0.1436, 0.5744], ["O", 0.487, 0.8941, 0.8889], ["O", 0.3694, 0.1367, 0.5186], ["O", 0.1508, 0.5514, 0.6987], ["Ga", 0.4035, 0.6396, 0.7245], ["Ga", 0.6347, 0.8411, 0.8729], ["Ga", 0.9693, 0.4262, 0.8112], ["O", 0.4996, 0.4369, 0.4766], ["O", 0.8107, 0.3816, 0.7932], ["Ga", 0.2446, 0.7317, 0.6464], ["Ga", 0.6418, 0.9008, 0.6638], ["O", 0.8439, 0.4923, 0.9478], ["O", 0.1062, 0.4548, 0.568], ["Ga", 0.8515, 0.4695, 0.6716], ["O", 0.3867, 0.7382, 0.6183], ["O", 0.9915, 0.3957, 0.6425], ["O", 0.8909, 0.5555, 0.7169], ["O", 0.7556, 0.076, 0.5481], ["O", 0.5187, 0.3348, 0.8892], ["O", 0.3822, 0.57, 0.7741], ["O", 0.3675, 0.3671, 0.5556], ["Ga", 0.5345, 0.2661, 0.8393], ["O", 0.9991, 0.9475, 0.4837], ["Ga", 0.516, 0.3761, 0.5834], ["N", 0.3053, 0.5028, 0.9386], ["Ga", 0.5732, 0.5829, 0.6463], ["O", 0.9575, 0.78, 0.956], ["Ga", 0.1928, 0.8598, 0.785], ["O", 0.7011, 0.1491, 0.7571], ["O", 0.5369, 0.2871, 0.7135], ["O", 0.641, 0.9243, 0.6066], ["O", 0.9533, 0.0139, 0.7166], ["O", 0.462, 0.9308, 0.4773], ["O", 0.5072, 0.3977, 0.8051], ["N", 0.593, 0.1527, 0.4644], ["O", 0.3015, 0.7417, 0.6987], ["Hf", 0.0407, 0.6143, 0.7376], ["O", 0.0408, 0.7314, 0.5421], ["O", 0.8684, 0.8551, 0.648], ["Ga", 0.8663, 0.8751, 0.7252], ["O", 0.676, 0.1938, 0.8407], ["N", 0.8815, 0.0936, 0.8195], ["Ga", 0.8882, 0.375, 0.5091], ["Ga", 0.8442, 0.2307, 0.8514], ["O", 0.113, 0.249, 0.6918], ["Ga", 0.1502, 0.2781, 0.8471], ["O", 0.2544, 0.3979, 0.8238], ["O", 0.2847, 0.3175, 0.4664], ["O", 0.0013, 0.2781, 0.9481], ["O", 0.6147, 0.0859, 0.6708], ["O", 0.6343, 0.6217, 0.453], ["Ga", 0.7586, 0.5389, 0.8036], ["N", 0.9029, 0.2985, 0.559], ["N", 0.5208, 0.2955, 0.6329], ["O", 0.0717, 0.4457, 0.7686], ["N", 0.8055, 0.3023, 0.6916], ["N", 0.9893, 0.3363, 0.8587], ["Ga", 0.4412, 0.4132, 0.9326], ["O", 0.5851, 0.5065, 0.9325], ["Hf", 0.9476, 0.1726, 0.6822], ["Ga", 0.4737, 0.8798, 0.603], ["O", 0.4738, 0.9076, 0.6635], ["Ga", 0.4152, 0.6548, 0.5697], ["O", 0.49, 0.7778, 0.7383], ["O", 0.8155, 0.8514, 0.781], ["O", 0.2039, 0.1915, 0.5925], ["O", 0.459, 0.8072, 0.55], ["O", 0.559, 0.7508, 0.8298], ["O", 0.7623, 0.9352, 0.8613], ["O", 0.2581, 0.3856, 0.6386], ["Ga", 0.3862, 0.8923, 0.7118], ["Hf", 0.6343, 0.8032, 0.7724], ["O", 0.1166, 0.6115, 0.452], ["O", 0.1272, 0.8443, 0.648], ["O", 0.1385, 0.6327, 0.9757], ["O", 0.2916, 0.7736, 0.8992], ["O", 0.6596, 0.5252, 0.8483], ["O", 0.3497, 0.1716, 0.67], ["Hf", 0.4233, 0.2942, 0.5015], ["O", 0.7761, 0.9683, 0.9536], ["Ga", 0.5714, 0.1265, 0.7236], ["Ga", 0.2494, 0.5698, 0.8133], ["Ga", 0.2274, 0.3543, 0.5818], ["O", 0.4231, 0.1826, 0.8091], ["O", 0.9585, 0.2278, 0.7478], ["Ga", 0.3941, 0.7975, 0.851], ["O", 0.649, 0.6196, 0.7746], ["O", 0.053, 0.9477, 0.7945], ["O", 0.7716, 0.2793, 0.4841], ["O", 0.8789, 0.5718, 0.6239], ["Ga", 0.3531, 0.8679, 0.5107], ["O", 0.1413, 0.2053, 0.7928], ["O", 0.7054, 0.8756, 0.7152], ["Ga", 0.0116, 0.1043, 0.7831], ["O", 0.1397, 0.5828, 0.8643], ["O", 0.3774, 0.6166, 0.8501], ["Ga", 0.0989, 0.9174, 0.6993], ["O", 0.9157, 0.5839, 0.8127], ["O", 0.2262, 0.9394, 0.5444], ["O", 0.8818, 0.524, 0.5382], ["O", 0.4113, 0.0341, 0.5984], ["N", 0.3308, 0.8977, 0.8123], ["Ga", 0.263, 0.6148, 0.9004], ["O", 0.8257, 0.7493, 0.4821], ["O", 0.4289, 0.3064, 0.9727], ["O", 0.5201, 0.542, 0.5927], ["O", 0.2675, 0.9918, 0.9423], ["O", 0.5905, 0.9654, 0.7998], ["Ga", 0.1484, 0.6158, 0.5595], ["O", 0.6571, 0.7207, 0.6485], ["Ga", 0.808, 0.7163, 0.624], ["O", 0.2279, 0.9346, 0.7321], ["Ga", 0.2, 0.1707, 0.6501], ["Ga", 0.9998, 0.9333, 0.6243], ["O", 0.2414, 0.7956, 0.4808], ["O", 0.0021, 0.0046, 0.9103], ["O", 0.5787, 0.2892, 0.5415], ["Ga", 0.4262, 0.0197, 0.7959], ["O", 0.6854, 0.473, 0.6585], ["O", 0.6203, 0.1336, 0.9815], ["Ga", 0.7793, 0.9276, 0.5724], ["Ga", 0.9061, 0.9189, 0.8248], ["Ga", 0.0648, 0.9004, 0.5314], ["O", 0.3818, 0.8839, 0.9915], ["O", 0.8786, 0.129, 0.6305], ["Ga", 0.137, 0.084, 0.9209], ["Ga", 0.8821, 0.6825, 0.5282], ["N", 0.9572, 0.9749, 0.5712], ["O", 0.1345, 0.1202, 0.9799], ["O", 0.4482, 0.0313, 0.7391], ["Hf", 0.3927, 0.3511, 0.6829], ["O", 0.7218, 0.7497, 0.908], ["Ga", 0.9245, 0.381, 0.9167], ["Ga", 0.6736, 0.1796, 0.5168], ["O", 0.1298, 0.1284, 0.4514], ["O", 0.2977, 0.3366, 0.737], ["Ga", 0.3833, 0.868, 0.9334]]}, "structure_after_r2scan": {"lattice_angstrom": [[11.361, 0.0, 0.0], [0.0, 11.361, 0.0], [0.0, 0.0, 32.833]], "sites_fractional": [["Ge", 0.0179, 0.015, 0.4362], ["Ge", 0.2142, 0.2338, 0.428], ["Ge", 0.0117, 0.5061, 0.4288], ["Ge", 0.2112, 0.7229, 0.4363], ["Ge", 0.5038, 0.0239, 0.4373], ["Ge", 0.7022, 0.2333, 0.4326], ["Ge", 0.5196, 0.5156, 0.4298], ["Ge", 0.7286, 0.724, 0.436], ["Ge", 0.1175, 0.374, 0.3844], ["Ge", 0.3677, 0.1242, 0.3903], ["Ge", 0.119, 0.8725, 0.391], ["Ge", 0.3673, 0.6275, 0.3938], ["Ge", 0.6211, 0.3791, 0.3855], ["Ge", 0.8626, 0.12, 0.3953], ["Ge", 0.6245, 0.8816, 0.3957], ["Ge", 0.8688, 0.6238, 0.3904], ["Ge", 0.9883, 0.2439, 0.3466], ["Ge", 0.2479, 0.9952, 0.3467], ["Ge", 0.9954, 0.7489, 0.3466], ["Ge", 0.2525, 0.5006, 0.3462], ["Ge", 0.4944, 0.2469, 0.3458], ["Ge", 0.7488, 0.9958, 0.3476], ["Ge", 0.4975, 0.7533, 0.3497], ["Ge", 0.7528, 0.4997, 0.3447], ["Ge", 0.125, 0.125, 0.3028], ["Ge", 0.375, 0.375, 0.3028], ["Ge", 0.125, 0.625, 0.3028], ["Ge", 0.375, 0.875, 0.3028], ["Ge", 0.625, 0.125, 0.3028], ["Ge", 0.875, 0.375, 0.3028], ["Ge", 0.625, 0.625, 0.3028], ["Ge", 0.875, 0.875, 0.3028], ["Ge", 0.0, 0.0, 0.2595], ["Ge", 0.25, 0.25, 0.2595], ["Ge", 0.0, 0.5, 0.2595], ["Ge", 0.25, 0.75, 0.2595], ["Ge", 0.5, 0.0, 0.2595], ["Ge", 0.75, 0.25, 0.2595], ["Ge", 0.5, 0.5, 0.2595], ["Ge", 0.75, 0.75, 0.2595], ["Ge", 0.125, 0.375, 0.2163], ["Ge", 0.375, 0.125, 0.2163], ["Ge", 0.125, 0.875, 0.2163], ["Ge", 0.375, 0.625, 0.2163], ["Ge", 0.625, 0.375, 0.2163], ["Ge", 0.875, 0.125, 0.2163], ["Ge", 0.625, 0.875, 0.2163], ["Ge", 0.875, 0.625, 0.2163], ["Ge", 0.0, 0.25, 0.173], ["Ge", 0.25, 0.0, 0.173], ["Ge", 0.0, 0.75, 0.173], ["Ge", 0.25, 0.5, 0.173], ["Ge", 0.5, 0.25, 0.173], ["Ge", 0.75, 0.0, 0.173], ["Ge", 0.5, 0.75, 0.173], ["Ge", 0.75, 0.5, 0.173], ["Ge", 0.125, 0.125, 0.1298], ["Ge", 0.375, 0.375, 0.1298], ["Ge", 0.125, 0.625, 0.1298], ["Ge", 0.375, 0.875, 0.1298], ["Ge", 0.625, 0.125, 0.1298], ["Ge", 0.875, 0.375, 0.1298], ["Ge", 0.625, 0.625, 0.1298], ["Ge", 0.875, 0.875, 0.1298], ["Ge", 0.9971, 1.0, 0.0846], ["Ge", 0.2504, 0.2532, 0.0851], ["Ge", 0.0093, 0.4933, 0.0865], ["Ge", 0.2472, 0.7518, 0.0857], ["Ge", 0.4999, 0.9985, 0.0871], ["Ge", 0.7535, 0.2517, 0.0857], ["Ge", 0.5041, 0.4978, 0.0847], ["Ge", 0.7549, 0.7487, 0.0852], ["Ge", 0.1333, 0.3795, 0.0374], ["Ge", 0.3769, 0.1261, 0.0445], ["Ge", 0.1265, 0.8808, 0.0404], ["Ge", 0.3699, 0.6209, 0.0431], ["Ge", 0.6405, 0.3809, 0.0404], ["Ge", 0.8732, 0.127, 0.0399], ["Ge", 0.6305, 0.8808, 0.0432], ["Ge", 0.8941, 0.6247, 0.0452], ["Ge", 0.0199, 0.2338, 0.9975], ["Ge", 0.2494, 0.0121, 0.9982], ["Ge", 0.024, 0.7325, 0.9989], ["Ge", 0.2368, 0.528, 0.9914], ["Ge", 0.5188, 0.2374, 0.0055], ["Ge", 0.7197, 0.0299, 0.9974], ["Ge", 0.4766, 0.7744, 0.008], ["Ge", 0.7729, 0.5167, 0.9982], ["O", 0.1076, 0.6356, 0.621], ["Ga", 0.089, 0.4905, 0.6483], ["O", 0.4152, 0.5383, 0.6827], ["O", 0.681, 0.6418, 0.9917], ["Ga", 0.4911, 0.5747, 0.8142], ["O", 0.4874, 0.7452, 0.9538], ["Ga", 0.4472, 0.1386, 0.6353], ["N", 0.1149, 0.6937, 0.791], ["O", 0.9644, 0.415, 0.4683], ["Hf", 0.8734, 0.8806, 0.9161], ["O", 0.7628, 0.7668, 0.5693], ["O", 0.7584, 0.3233, 0.895], ["Ga", 0.6239, 0.6636, 0.9412], ["Ga", 0.8999, 0.4416, 0.5882], ["O", 0.9271, 0.8054, 0.8574], ["O", 0.9702, 0.7795, 0.721], ["O", 0.184, 0.1847, 0.8836], ["O", 0.2542, 0.5763, 0.5525], ["Ga", 0.0103, 0.6833, 0.8371], ["Ga", 0.1069, 0.3071, 0.7441], ["O", 0.0465, 0.1007, 0.6399], ["Ga", 0.6204, 0.3169, 0.6682], ["Ga", 0.638, 0.4291, 0.8887], ["Ga", 0.2644, 0.099, 0.5567], ["Ga", 0.7693, 0.2722, 0.7469], ["Ga", 0.3386, 0.342, 0.7872], ["Ga", 0.6831, 0.0634, 0.8095], ["Ga", 0.8616, 0.1453, 0.5767], ["O", 0.4665, 0.8941, 0.8876], ["O", 0.362, 0.1214, 0.5145], ["O", 0.1129, 0.5488, 0.6992], ["Ga", 0.3665, 0.6454, 0.7235], ["Ga", 0.6119, 0.838, 0.871], ["Ga", 0.9389, 0.4229, 0.8111], ["O", 0.4855, 0.4255, 0.4708], ["O", 0.7848, 0.3802, 0.7902], ["Ga", 0.201, 0.7458, 0.6457], ["Ga", 0.5964, 0.9089, 0.6618], ["O", 0.8339, 0.4937, 0.948], ["O", 0.0644, 0.4644, 0.5701], ["Ga", 0.8146, 0.4716, 0.6735], ["O", 0.3363, 0.7506, 0.6151], ["O", 0.9546, 0.3963, 0.6436], ["O", 0.8526, 0.5557, 0.7196], ["O", 0.7234, 0.0777, 0.5476], ["O", 0.495, 0.3433, 0.8867], ["O", 0.3532, 0.5749, 0.7734], ["O", 0.3532, 0.3631, 0.5509], ["Ga", 0.5071, 0.2698, 0.8378], ["O", 0.9774, 0.954, 0.483], ["Ga", 0.4918, 0.3821, 0.581], ["N", 0.2898, 0.5042, 0.939], ["Ga", 0.5386, 0.5866, 0.6459], ["O", 0.9478, 0.7783, 0.9551], ["Ga", 0.1633, 0.8605, 0.7872], ["O", 0.6646, 0.1483, 0.757], ["O", 0.5018, 0.2912, 0.7123], ["O", 0.6025, 0.9272, 0.605], ["O", 0.9324, 0.0031, 0.7028], ["O", 0.4399, 0.9216, 0.4701], ["O", 0.4804, 0.4031, 0.804], ["N", 0.5755, 0.1578, 0.4629], ["O", 0.262, 0.7456, 0.6977], ["Hf", 0.0061, 0.6093, 0.7395], ["O", 0.0078, 0.7398, 0.5415], ["O", 0.8389, 0.8486, 0.6506], ["Ga", 0.8304, 0.8699, 0.7128], ["O", 0.6473, 0.1952, 0.8403], ["N", 0.8527, 0.0956, 0.8196], ["Ga", 0.8675, 0.3792, 0.5094], ["Ga", 0.8155, 0.228, 0.8525], ["O", 0.0854, 0.2588, 0.6914], ["Ga", 0.1249, 0.2827, 0.8472], ["O", 0.2258, 0.4033, 0.823], ["O", 0.2626, 0.3145, 0.4702], ["O", 0.9805, 0.2707, 0.9469], ["O", 0.571, 0.089, 0.67], ["O", 0.6232, 0.6164, 0.4511], ["Ga", 0.733, 0.5393, 0.7972], ["N", 0.8652, 0.3007, 0.5601], ["N", 0.4917, 0.3034, 0.6311], ["O", 0.0373, 0.4389, 0.7673], ["N", 0.7726, 0.3046, 0.6907], ["N", 0.963, 0.3361, 0.8586], ["Ga", 0.4264, 0.4181, 0.9323], ["O", 0.5691, 0.5132, 0.9295], ["Hf", 0.921, 0.1799, 0.6783], ["Ga", 0.4308, 0.8889, 0.6009], ["O", 0.4308, 0.9099, 0.6617], ["Ga", 0.3784, 0.6614, 0.5691], ["O", 0.4542, 0.7832, 0.737], ["O", 0.784, 0.8543, 0.7742], ["O", 0.1849, 0.2202, 0.5834], ["O", 0.4218, 0.8122, 0.5487], ["O", 0.5322, 0.7517, 0.8276], ["O", 0.7264, 0.9379, 0.8529], ["O", 0.2226, 0.3951, 0.6354], ["Ga", 0.3506, 0.8967, 0.7111], ["Hf", 0.6045, 0.8084, 0.7694], ["O", 0.1074, 0.6127, 0.4508], ["O", 0.0994, 0.8757, 0.6498], ["O", 0.1321, 0.6389, 0.975], ["O", 0.2722, 0.776, 0.901], ["O", 0.6401, 0.5277, 0.844], ["O", 0.3118, 0.1859, 0.6659], ["Hf", 0.414, 0.2846, 0.4973], ["O", 0.765, 0.9689, 0.9513], ["Ga", 0.5343, 0.1306, 0.7233], ["Ga", 0.2251, 0.5755, 0.8145], ["Ga", 0.2103, 0.3891, 0.574], ["O", 0.3943, 0.1882, 0.8077], ["O", 0.9226, 0.2061, 0.7439], ["Ga", 0.3685, 0.7998, 0.8514], ["O", 0.6197, 0.6238, 0.7713], ["O", 0.02, 0.9487, 0.7906], ["O", 0.7586, 0.2808, 0.4823], ["O", 0.8381, 0.5711, 0.6248], ["Ga", 0.3283, 0.889, 0.5076], ["O", 0.1108, 0.2111, 0.7922], ["O", 0.6667, 0.882, 0.7116], ["Ga", 0.9845, 0.1089, 0.7853], ["O", 0.1151, 0.5899, 0.8663], ["O", 0.3531, 0.6209, 0.8498], ["Ga", 0.0677, 0.9035, 0.7043], ["O", 0.8913, 0.5833, 0.8098], ["O", 0.1949, 0.9553, 0.5407], ["O", 0.8479, 0.5283, 0.5385], ["O", 0.3753, 0.0447, 0.5966], ["N", 0.2996, 0.9019, 0.8142], ["Ga", 0.2372, 0.619, 0.9035], ["O", 0.7977, 0.7581, 0.4826], ["O", 0.425, 0.3071, 0.971], ["O", 0.4878, 0.55, 0.5921], ["O", 0.2579, 0.9972, 0.9423], ["O", 0.5546, 0.9677, 0.7964], ["Ga", 0.1044, 0.6249, 0.5623], ["O", 0.6194, 0.7253, 0.6475], ["Ga", 0.7703, 0.7175, 0.624], ["O", 0.197, 0.9346, 0.7345], ["Ga", 0.1674, 0.2063, 0.6412], ["Ga", 0.9611, 0.9561, 0.6277], ["O", 0.2367, 0.7753, 0.4856], ["O", 0.9939, 0.0008, 0.9102], ["O", 0.5625, 0.2955, 0.5402], ["Ga", 0.393, 0.0232, 0.7951], ["O", 0.6479, 0.4789, 0.6619], ["O", 0.6131, 0.1338, 0.9801], ["Ga", 0.7439, 0.9308, 0.5718], ["Ga", 0.8712, 0.9153, 0.8194], ["Ga", 0.0317, 0.9118, 0.5326], ["O", 0.3714, 0.8864, 0.9916], ["O", 0.8255, 0.1181, 0.6319], ["Ga", 0.1248, 0.0869, 0.9218], ["Ga", 0.849, 0.687, 0.528], ["N", 0.9202, 0.9767, 0.5724], ["O", 0.1243, 0.1245, 0.9798], ["O", 0.4082, 0.038, 0.738], ["Hf", 0.3599, 0.358, 0.6815], ["O", 0.7068, 0.7532, 0.9053], ["Ga", 0.9021, 0.377, 0.917], ["Ga", 0.6569, 0.1873, 0.515], ["O", 0.1219, 0.1248, 0.4504], ["O", 0.2711, 0.3432, 0.7365], ["Ga", 0.3695, 0.8696, 0.9339]]}, "definitions": "The barrier for holes is the channel's valence edge less the insulator's, and that for electrons is the insulator's conduction edge less the channel's. By our own rule, the glass's valence edge passes over one filled level for every 20 anions, which in oxides usually puts it 0.2 to 0.7 eV under the highest, and with nitrogen can put it further. Its conduction edge passes over up to as many empty levels that are spread over fewer than ten atoms.", "run_times": ["r²SCAN and HSE06 on the channel's crystal in our DFT code (8 atoms): 44 s on 16 vCPUs (Intel Xeon).", "melt, quench and vibrations of the glass with PET-MAD, 6 runs (124 atoms): 2,053 to 2,212 s each on 4 vCPUs (AMD EPYC).", "r²SCAN relaxation of the glass in our DFT code, 6 runs (124 atoms): 261 to 579 s each on 16 vCPUs (AMD EPYC, Intel Xeon).", "levels of the glass in our DFT code, once with HSE06 and twice with dielectric-dependent PBE0, 6 runs (124 atoms): 468 to 826 s each on 16 vCPUs (AMD EPYC, Intel Xeon).", "melt and quench of the insulator on the channel with PET-MAD, 10 runs (252 atoms): 632 to 1,482 s each on 16 vCPUs (AMD EPYC, Intel Xeon).", "r²SCAN relaxation of the stack in our DFT code, 10 runs (252 atoms): 307 to 1,088 s each on 16 vCPUs (AMD EPYC, Intel Xeon)."]}